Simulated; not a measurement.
{"material": "Ba₀.₅Ca₀.₅Zr₀.₇₅Ti₀.₂₅O₃/PbSnO₃ on Ba₀.₅Ca₀.₅Zr₀.₇₅Ti₀.₂₅O₃(001)", "family": "junctions of perovskite oxides", "design": {"substrate": "Ba0.5Ca0.5Zr0.75Ti0.25O3", "face": "001", "first": "Ba0.5Ca0.5Zr0.75Ti0.25O3", "second": "PbSnO3"}, "junction": "Ba₀.₅Ca₀.₅Zr₀.₇₅Ti₀.₂₅O₃/PbSnO₃ on Ba₀.₅Ca₀.₅Zr₀.₇₅Ti₀.₂₅O₃(001)", "structure": "perovskite", "substrate": "Ba₀.₅Ca₀.₅Zr₀.₇₅Ti₀.₂₅O₃", "face": "(001)", "method": {"program": "dft", "version": "0.2.0 for most permittivities and relaxations of superlattices", "settings": "PAW at 520 eV. Each layer is relaxed in r²SCAN as a strained bulk crystal. Its band edges are those of a dielectric-dependent hybrid, which is PBE0 with its share of exact exchange set once to the inverse of the layer's electronic permittivity in r²SCAN. r²SCAN adds the shifts from a finer k-mesh and from spin–orbit coupling. The potentials at the atoms of an r²SCAN superlattice line up the two layers, whose middles are held while the interfaces relax, and the barriers are the mean of its two interfaces'."}, "check_against_measurements": {"summary": "The barrier for holes was compared with five measured junctions (Schafranek et al., 2011; Treske et al., 2015; Baniecki et al., 2017; Kim et al., 2019; Hoffmann et al., 2026), which are too few for a verdict. Two of the five are photoemission values that their authors think 0.3 and 0.4 eV too small, and two more junctions were left out since laboratories disagree. Its mean error was 0.58 eV in a value, more than the measured values' mean size of 0.34 eV, and 0.43 eV in a change between two junctions, which beats predicting no change (0.73 eV) only through one of the five. Two barriers calculated as 1.1 eV were measured as 0.16 and 0.30 eV, and one calculated as −0.54 eV as 0.15 eV. HSE06, which hadn't been chosen beforehand, did better on the same five, with 0.37 eV in a value and 0.16 eV in a change. The barrier for electrons did worse than predicting no change, with a mean error of 1.2 eV on six junctions, whose values were derived from valence offsets and gaps, or from tunnelling fits that their authors call underestimates (Kim et al., 2017 and 2019; Cho et al., 2021). Alloys and the gaps are unchecked.", "properties": {"barrier for holes": {"bar": "missed, with too few cases, an error in a change of 0.43 eV, against a bar of 0.35 and 0.73 for predicting no change, and an error in a value of 0.58 eV, against a bar of 0.17", "least_change_taken_as_resolved": "0.75 eV"}}, "failed": {"barrier for electrons": "an error in a change of 0.83 eV, against a bar of 0.13 and 0.27 for predicting no change"}}, "warnings": "An alloy is one small ordered cell, the interfaces are undoped, and the atoms don't vibrate. Whether a layer could be grown, or would relax its strain, separate or take another structure, is untested. Each bulk layer keeps a centre of inversion, so a ferroelectric is calculated unpolarised. The superlattice's free planes can polarise. In five junctions with a titanate, barring their moves in the plane changed the r²SCAN line-up by up to 0.05 eV. Relaxed in the DFT code's r²SCAN, eleven alloys' lattice constants lay from 0.1% below to 0.8% above the interpolated ones, so an alloy's strains can be out by that much. Two B cations in equal amounts are in rock-salt order, whose gap may be far from a random alloy's. The layers share an AO plane at one interface and a BO₂ plane at the other, and the barriers are the mean of the two. Those planes leave no charge even where the cations' valences differ, so any electron gas is left out.", "definitions": "The barrier for electrons is the second layer's conduction edge less the first's, and that for holes is the first's valence edge less the second's. Of the four methods, the last is the result, and the only one that the check against measurements speaks of. The substrate only sets the lattice in the plane. Strain is positive under tension, against a lattice that in an alloy is interpolated linearly between calculated ones.", "barriers_from_the_first_layer_into_the_second_eV": {"r²SCAN": {"electrons": -0.233, "holes": -0.651}, "HSE06": {"electrons": -0.484, "holes": -0.817}, "dielectric-dependent hybrid": {"electrons": -0.586, "holes": -0.976}, "that hybrid with spin–orbit coupling": {"electrons": -0.618, "holes": -0.963}}, "calculated_alignment": "straddling (type I)", "layers": [{"material": "Ba₀.₅Ca₀.₅Zr₀.₇₅Ti₀.₂₅O₃", "is_an_ordered_model_of_an_alloy": true, "strains_along_the_cell_vectors_in_the_plane_percent": [0.0, 0.0], "principal_strains_in_the_plane_percent": [0.0, 0.0], "strain_along_the_growth_percent": 0.79, "mean_bonds_A": {"Zr–O": 2.1, "Ti–O": 1.992}, "mean_B_O_B_angles_degrees": {"in the plane": 159.9, "across the plane": 157.8}, "electronic_permittivity_r2scan": 4.7, "share_of_exact_exchange": 0.213, "orbitals_of_the_edges_r2scan": {"valence": {"O 2p": 0.992}, "conduction": {"O 2p": 0.023, "Zr 4d": 0.268, "Ti 3d": 0.703}}, "gap_eV": {"r²SCAN": 3.075, "HSE06": 4.178, "dielectric-dependent hybrid": 4.583, "that hybrid with spin–orbit coupling": 4.582}, "structure_before_relaxing_A": {"symbols": ["O", "O", "O", "O", "O", "O", "O", "O", "O", "O", "O", "O", "Zr", "Zr", "Zr", "Ti", "Ba", "Ca", "Ba", "Ca"], "cell": [[5.738, 0.0, 0.0], [0.0, 5.738, 0.0], [0.0, 0.0, 8.115]], "positions": [[1.29105, 1.57795, -0.202869], [4.16005, 1.29105, 0.202869], [1.57795, 4.44695, -0.202869], [4.44695, 4.16005, 0.202869], [0.286909, 0.0, 2.02875], [2.582091, 2.869, 2.02875], [1.29105, 1.57795, 4.260369], [4.16005, 1.29105, 3.854631], [1.57795, 4.44695, 4.260369], [4.44695, 4.16005, 3.854631], [-0.286909, 0.0, 6.08625], [3.155909, 2.869, 6.08625], [0.0, 0.0, 0.0], [2.869, 2.869, 0.0], [0.0, 0.0, 4.0575], [2.869, 2.869, 4.0575], [2.869, 0.0, 2.02875], [0.0, 2.869, 2.02875], [2.869, 0.0, 6.08625], [0.0, 2.869, 6.08625]]}, "structure_after_relaxing_A": {"symbols": ["O", "O", "O", "O", "O", "O", "O", "O", "O", "O", "O", "O", "Zr", "Zr", "Zr", "Ti", "Ba", "Ca", "Ba", "Ca"], "cell": [[5.738, 0.0, 0.0], [0.0, 5.738, 0.0], [-0.04251, 0.026019, 8.17949]], "positions": [[1.10555, 1.749395, 7.751306], [4.039526, 1.173594, -0.040097], [1.655964, 4.590425, 8.219587], [4.58994, 4.014624, 0.428184], [0.153935, 0.408132, 2.05594], [2.545325, 2.684468, 2.120985], [1.307867, 1.634569, 4.412253], [4.17262, 1.427864, 4.129732], [1.52287, 4.336155, 4.049758], [4.387623, 4.12945, 3.767236], [5.541555, -0.382113, 6.12355], [3.150165, 3.07955, 6.058505], [0.0, 0.0, -0.0], [2.869, 2.869, -0.0], [-0.021255, 0.013009, 4.089745], [2.847745, 2.882009, 4.089745], [2.914174, -0.035715, 2.095244], [0.093308, 2.819874, 2.183095], [2.781316, 0.061734, 6.084246], [-0.135819, 2.944145, 5.996395]]}}, {"material": "PbSnO₃", "is_an_ordered_model_of_an_alloy": false, "strains_along_the_cell_vectors_in_the_plane_percent": [-0.36, -0.36], "principal_strains_in_the_plane_percent": [-0.36, -0.36], "strain_along_the_growth_percent": 0.24, "mean_bonds_A": {"Sn–O": 2.065}, "mean_B_O_B_angles_degrees": {"in the plane": 159.7, "across the plane": 160.1}, "electronic_permittivity_r2scan": 5.58, "share_of_exact_exchange": 0.179, "orbitals_of_the_edges_r2scan": {"valence": {"O 2p": 0.79, "Pb 6s": 0.198}, "conduction": {"O 2s": 0.125, "O 2p": 0.261, "Sn 5s": 0.561, "Pb 6s": 0.046, "Pb 6p": 0.008}}, "gap_eV": {"r²SCAN": 2.191, "HSE06": 2.877, "dielectric-dependent hybrid": 3.021, "that hybrid with spin–orbit coupling": 3.001}, "structure_before_relaxing_A": {"symbols": ["O", "O", "O", "O", "O", "O", "O", "O", "O", "O", "O", "O", "Sn", "Sn", "Sn", "Sn", "Pb", "Pb", "Pb", "Pb"], "cell": [[5.738, 0.0, 0.0], [0.0, 5.738, 0.0], [0.0, 0.0, 8.16187]], "positions": [[1.29105, 1.57795, -0.204058], [4.16005, 1.29105, 0.204058], [1.57795, 4.44695, -0.204058], [4.44695, 4.16005, 0.204058], [0.286884, 0.0, 2.040468], [2.582116, 2.869, 2.040468], [1.29105, 1.57795, 4.284993], [4.16005, 1.29105, 3.876877], [1.57795, 4.44695, 4.284993], [4.44695, 4.16005, 3.876877], [-0.286884, 0.0, 6.121403], [3.155884, 2.869, 6.121403], [0.0, 0.0, 0.0], [2.869, 2.869, 0.0], [0.0, 0.0, 4.080935], [2.869, 2.869, 4.080935], [2.869, 0.0, 2.040468], [0.0, 2.869, 2.040468], [2.869, 0.0, 6.121403], [0.0, 2.869, 6.121403]]}, "structure_after_relaxing_A": {"symbols": ["O", "O", "O", "O", "O", "O", "O", "O", "O", "O", "O", "O", "Sn", "Sn", "Sn", "Sn", "Pb", "Pb", "Pb", "Pb"], "cell": [[5.738, 0.0, 0.0], [0.0, 5.738, 0.0], [0.0, 0.0, 8.163842]], "positions": [[1.258699, 1.607229, 7.896179], [4.127699, 1.261771, 0.267663], [1.610301, 4.476229, 7.896179], [4.479301, 4.130771, 0.267663], [0.355934, 0.036376, 2.040961], [2.513066, 2.905376, 2.040961], [1.258699, 1.607229, 4.349584], [4.127699, 1.261771, 3.814258], [1.610301, 4.476229, 4.349584], [4.479301, 4.130771, 3.814258], [5.382066, -0.036376, 6.122882], [3.224934, 2.832624, 6.122882], [-0.0, 0.0, 0.0], [2.869, 2.869, 0.0], [0.0, 0.0, 4.081921], [2.869, 2.869, 4.081921], [2.896741, -0.085696, 2.040961], [-0.027741, 2.783304, 2.040961], [2.841259, 0.085696, 6.122882], [0.027741, 2.954696, 6.122882]]}}], "superlattice": {"thicknesses_A": {"Ba₀.₅Ca₀.₅Zr₀.₇₅Ti₀.₂₅O₃": 22.5, "PbSnO₃": 26.5}, "atoms_held": [1, 3, 6, 8, 11, 14, 17, 20, 23, 26, 29, 31, 34, 36, 39, 42, 45, 48, 51, 53, 56, 59, 63, 66, 70, 73, 76, 79, 82, 85, 89, 92, 95, 98, 102, 105, 108, 111, 115, 118], "structure_before_relaxing_A": {"symbols": ["O", "O", "O", "O", "O", "O", "O", "O", "O", "O", "O", "O", "O", "O", "O", "O", "O", "O", "O", "O", "O", "O", "O", "O", "O", "O", "O", "O", "O", "O", "O", "O", "O", "Zr", "Zr", "Zr", "Zr", "Zr", "Zr", "Zr", "Zr", "Ti", "Ti", "Ti", "Ba", "Ba", "Ba", "Ca", "Ca", "Ca", "Ba", "Ba", "Ca", "Ca", "Ca", "O", "O", "O", "O", "O", "O", "O", "O", "O", "O", "O", "O", "O", "O", "O", "O", "O", "O", "O", "O", "O", "O", "O", "O", "O", "O", "O", "O", "O", "O", "O", "O", "O", "O", "O", "O", "O", "O", "O", "Sn", "Sn", "Sn", "Sn", "Sn", "Sn", "Sn", "Sn", "Sn", "Sn", "Sn", "Sn", "Sn", "Pb", "Pb", "Pb", "Pb", "Pb", "Pb", "Pb", "Pb", "Pb", "Pb", "Pb", "Pb", "Pb"], "cell": [[5.738, 0.0, 0.0], [0.0, 5.738, 0.0], [-0.116902, 0.071552, 49.026084]], "positions": [[1.031158, 1.794928, 48.5979], [1.10555, 1.749395, 7.751306], [1.06304, 1.775414, 15.930796], [3.997016, 1.199613, 8.139393], [3.954506, 1.225632, 16.318883], [1.698474, 4.564406, 0.040097], [1.655964, 4.590425, 8.219587], [1.613454, 4.616444, 16.399077], [4.54743, 4.040643, 8.607674], [4.50492, 4.066662, 16.787164], [0.153935, 0.408132, 2.05594], [0.111425, 0.434151, 10.23543], [0.068915, 0.46017, 18.41492], [2.545325, 2.684468, 2.120985], [2.502815, 2.710487, 10.300475], [2.460305, 2.736506, 18.479965], [1.307867, 1.634569, 4.412253], [1.265357, 1.660588, 12.591743], [1.222847, 1.686607, 20.771233], [4.17262, 1.427864, 4.129732], [4.13011, 1.453883, 12.309222], [4.0876, 1.479902, 20.488712], [1.52287, 4.336155, 4.049758], [1.48036, 4.362174, 12.229248], [1.43785, 4.388193, 20.408738], [4.387623, 4.12945, 3.767236], [4.345113, 4.155469, 11.946726], [4.302603, 4.181488, 20.126216], [5.541555, 5.355887, 6.12355], [5.499045, 5.381906, 14.30304], [3.150165, 3.07955, 6.058505], [3.107655, 3.105569, 14.237995], [3.065145, 3.131588, 22.417485], [0.0, 0.0, 0.0], [5.69549, 0.026019, 8.17949], [5.65298, 0.052038, 16.35898], [2.82649, 2.895019, 8.17949], [2.78398, 2.921038, 16.35898], [5.716745, 0.013009, 4.089745], [5.674235, 0.039028, 12.269235], [5.631725, 0.065047, 20.448725], [2.847745, 2.882009, 4.089745], [2.805235, 2.908028, 12.269235], [2.762725, 2.934047, 20.448725], [2.914174, 5.702285, 2.095244], [2.871664, 5.728304, 10.274734], [2.829154, 5.754323, 18.454224], [0.093308, 2.819874, 2.183095], [0.050798, 2.845893, 10.362585], [0.008288, 2.871912, 18.542075], [2.781316, 0.061734, 6.084246], [2.738806, 0.087753, 14.263736], [5.602181, 2.944145, 5.996395], [5.559671, 2.970164, 14.175885], [5.517161, 2.996183, 22.355375], [1.141797, 1.678781, 24.266895], [1.141797, 1.678781, 32.430737], [1.141797, 1.678781, 40.594579], [4.010796, 1.333323, 24.802221], [4.010796, 1.333323, 32.966063], [4.010797, 1.333323, 41.129905], [4.127699, 1.261771, 0.267663], [1.493399, 4.547781, 24.266895], [1.493399, 4.547781, 32.430737], [1.493399, 4.547781, 40.594579], [4.362398, 4.202323, 24.802221], [4.362398, 4.202323, 32.966063], [4.362398, 4.202323, 41.129905], [4.479301, 4.130771, 0.267663], [0.239032, 0.107928, 26.575519], [0.239032, 0.107928, 34.739361], [0.239032, 0.107928, 42.903203], [2.396163, 2.976928, 26.575519], [2.396163, 2.976928, 34.739361], [2.396164, 2.976928, 42.903203], [1.141797, 1.678781, 28.884142], [1.141797, 1.678781, 37.047984], [1.141797, 1.678781, 45.211826], [4.010796, 1.333323, 28.348816], [4.010796, 1.333323, 36.512658], [4.010796, 1.333323, 44.6765], [1.493399, 4.547781, 28.884142], [1.493399, 4.547781, 37.047984], [1.493398, 4.547781, 45.211826], [4.362398, 4.202323, 28.348816], [4.362398, 4.202323, 36.512658], [4.362398, 4.202323, 44.6765], [5.265164, 0.035176, 22.493598], [5.265164, 5.773176, 30.65744], [5.265164, 5.773176, 38.821282], [5.265164, 5.773176, 46.985124], [3.108032, 2.904176, 30.65744], [3.108032, 2.904176, 38.821282], [3.108032, 2.904176, 46.985124], [5.621098, 0.071552, 24.534558], [5.621098, 0.071552, 32.6984], [5.621098, 0.071552, 40.862242], [2.752098, 2.940552, 24.534558], [2.752098, 2.940552, 32.6984], [2.752098, 2.940552, 40.862242], [2.869, 2.869, -0.0], [5.621098, 0.071552, 28.616479], [5.621098, 0.071552, 36.780321], [5.621098, 0.071552, 44.944163], [2.752098, 2.940552, 28.616479], [2.752098, 2.940552, 36.780321], [2.752098, 2.940552, 44.944163], [2.779838, 5.723856, 26.575519], [2.779838, 5.723856, 34.739361], [2.779838, 5.723856, 42.903203], [5.593357, 2.854856, 26.575519], [5.593357, 2.854856, 34.739361], [5.593357, 2.854856, 42.903203], [2.724356, 0.157248, 22.493598], [2.724356, 0.157248, 30.65744], [2.724356, 0.157248, 38.821282], [2.724356, 0.157248, 46.985124], [5.648838, 3.026248, 30.65744], [-0.089161, 3.026248, 38.821282], [-0.089161, 3.026248, 46.985124]]}, "structure_after_relaxing_A": {"symbols": ["O", "O", "O", "O", "O", "O", "O", "O", "O", "O", "O", "O", "O", "O", "O", "O", "O", "O", "O", "O", "O", "O", "O", "O", "O", "O", "O", "O", "O", "O", "O", "O", "O", "Zr", "Zr", "Zr", "Zr", "Zr", "Zr", "Zr", "Zr", "Ti", "Ti", "Ti", "Ba", "Ba", "Ba", "Ca", "Ca", "Ca", "Ba", "Ba", "Ca", "Ca", "Ca", "O", "O", "O", "O", "O", "O", "O", "O", "O", "O", "O", "O", "O", "O", "O", "O", "O", "O", "O", "O", "O", "O", "O", "O", "O", "O", "O", "O", "O", "O", "O", "O", "O", "O", "O", "O", "O", "O", "O", "Sn", "Sn", "Sn", "Sn", "Sn", "Sn", "Sn", "Sn", "Sn", "Sn", "Sn", "Sn", "Sn", "Pb", "Pb", "Pb", "Pb", "Pb", "Pb", "Pb", "Pb", "Pb", "Pb", "Pb", "Pb", "Pb"], "cell": [[5.738, 0.0, 0.0], [0.0, 5.738, 0.0], [-0.116902, 0.071552, 49.026084]], "positions": [[1.124842, 1.742928, 48.844446], [1.10555, 1.749395, 7.751306], [1.061127, 1.778574, 15.928543], [3.997016, 1.199613, 8.139393], [3.961847, 1.239884, 16.359317], [1.676709, 4.515587, -0.077624], [1.655964, 4.590425, 8.219587], [1.6241, 4.630103, 16.384327], [4.54743, 4.040643, 8.607674], [4.498296, 4.071608, 16.7934], [0.158103, 0.310888, 2.065348], [0.111425, 0.434151, 10.23543], [0.108264, 0.440888, 18.434148], [2.516889, 2.751473, 2.131842], [2.502815, 2.710487, 10.300475], [2.428491, 2.792154, 18.506457], [1.286582, 1.631289, 4.393659], [1.265357, 1.660588, 12.591743], [1.227555, 1.761114, 20.778437], [4.153468, 1.408884, 4.088605], [4.13011, 1.453883, 12.309222], [4.107693, 1.527425, 20.422089], [1.524308, 4.337637, 4.105991], [1.48036, 4.362174, 12.229248], [1.511376, 4.472821, 20.545008], [4.380691, 4.111254, 3.783119], [4.345113, 4.155469, 11.946726], [4.381422, 4.201911, 20.143443], [5.522937, 5.358075, 6.131851], [5.499045, 5.381906, 14.30304], [3.15715, 3.060895, 6.057396], [3.107655, 3.105569, 14.237995], [3.126636, 3.164209, 22.437562], [-0.010617, 0.003937, 0.002294], [5.69549, 0.026019, 8.17949], [5.653997, 0.04432, 16.373406], [2.82649, 2.895019, 8.17949], [2.76633, 2.921047, 16.358011], [5.708894, 0.001832, 4.097179], [5.674235, 0.039028, 12.269235], [5.647779, 0.062181, 20.479141], [2.853805, 2.898261, 4.097103], [2.805235, 2.908028, 12.269235], [2.733938, 2.875012, 20.453527], [2.882885, 5.705075, 2.079963], [2.871664, 5.728304, 10.274734], [2.838523, 5.726893, 18.487134], [0.082278, 2.759154, 2.179633], [0.050798, 2.845893, 10.362585], [-0.071435, 2.838617, 18.560503], [2.778793, 0.071569, 6.083119], [2.738806, 0.087753, 14.263736], [5.61831, 2.950879, 5.99422], [5.559671, 2.970164, 14.175885], [5.525753, 3.041656, 22.372427], [0.996613, 1.798173, 24.121674], [1.141797, 1.678781, 32.430737], [1.140133, 1.681202, 40.587188], [3.918653, 1.23953, 24.623814], [4.010796, 1.333323, 32.966063], [4.012362, 1.332007, 41.115919], [4.103334, 1.257086, 0.063915], [1.573178, 4.619673, 24.32665], [1.493399, 4.547781, 32.430737], [1.50078, 4.552843, 40.617015], [4.413659, 4.123227, 24.764969], [4.362398, 4.202323, 32.966063], [4.367504, 4.198962, 41.127624], [4.558888, 4.042178, 0.439418], [0.230024, 0.136249, 26.539847], [0.239032, 0.107928, 34.739361], [0.231852, 0.141462, 42.896448], [2.404093, 2.949411, 26.526736], [2.396163, 2.976928, 34.739361], [2.40266, 2.96678, 42.901991], [1.144532, 1.666432, 28.883434], [1.141797, 1.678781, 37.047984], [1.114789, 1.705112, 45.224228], [4.004555, 1.31604, 28.353945], [4.010796, 1.333323, 36.512658], [3.987005, 1.3123, 44.76564], [1.50249, 4.546092, 28.818518], [1.493399, 4.547781, 37.047984], [1.529793, 4.582926, 45.125901], [4.364277, 4.192096, 28.315995], [4.362398, 4.202323, 36.512658], [4.364979, 4.190499, 44.642174], [5.358208, -0.211452, 22.507824], [5.273827, 5.75163, 30.647334], [5.265164, 5.773176, 38.821282], [5.349147, 5.686849, 46.956497], [3.102171, 2.917773, 30.645106], [3.108032, 2.904176, 38.821282], [3.065308, 3.160052, 46.999929], [5.624866, 0.068505, 24.507954], [5.621098, 0.071552, 32.6984], [5.618204, 0.073065, 40.856759], [2.726612, 2.900153, 24.460309], [2.752098, 2.940552, 32.6984], [2.756101, 2.933933, 40.86107], [2.889616, 2.871313, 0.058966], [5.616608, 0.069887, 28.598385], [5.621098, 0.071552, 36.780321], [5.620197, 0.060614, 44.926805], [2.753363, 2.918546, 28.590903], [2.752098, 2.940552, 36.780321], [2.749597, 2.929626, 44.950142], [2.766676, 5.642233, 26.542386], [2.779838, 5.723856, 34.739361], [2.767065, 5.687425, 42.907546], [5.595835, 2.859212, 26.523362], [5.593357, 2.854856, 34.739361], [5.604194, 2.844308, 42.893064], [2.76971, -0.071928, 22.499856], [2.722312, 0.143093, 30.63387], [2.724356, 0.157248, 38.821282], [2.732687, 0.005782, 46.952913], [5.643815, 3.022393, 30.649963], [-0.089161, 3.026248, 38.821282], [-0.113578, 2.959107, 47.025672]]}}, "run_times": ["r²SCAN relaxation of a strained layer in the DFT code, 4 runs (20 atoms): 51 to 74 s each on 16 vCPUs (Intel Xeon).", "r²SCAN bands and permittivity of a strained layer in the DFT code, 2 runs (20 atoms): 124 to 158 s each on 16 vCPUs (Intel Xeon).", "r²SCAN, HSE06, dielectric-dependent hybrid and spin–orbit levels of a strained layer in the DFT code, 2 runs (20 atoms): 128 to 147 s each on 16 vCPUs (AMD EPYC, Intel Xeon).", "r²SCAN relaxation of the superlattice (120 atoms): 478 s on 16 vCPUs (Intel Xeon)."]}